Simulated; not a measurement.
{"formula": "Zr4Ag5", "space_group": "I4/mmm", "property": "plasma frequency and Fermi velocity", "method": {"name": "r²SCAN", "program": "The DFT code and BoltzTraP2 26.3.1", "known_error": "In our tests on 28 metals, its plasma frequencies missed the measured ones by 13% in the median and were mostly too high, most of all in the magnets Fe and FeSn, at 1.7 and 2.6 times the measured."}, "notes": ["BoltzTraP2 interpolated the bands from 351 irreducible k-points. The sums over the Fermi surface are at 300 K, without spin–orbit coupling. The plasma frequency is Drude's, unscreened. All electrons are taken to have one mean free path λ, which isn't calculated. Correlations that make electrons heavier are left out."], "values": {"plasma_frequency_eV": 3.13, "rms_fermi_velocity_1e5_m_per_s": 3.41, "resistivity_times_mean_free_path_1e-16_ohm_m2": 18.7, "lowest_plasma_frequency_eV": 2.96, "highest_plasma_frequency_eV": 3.22, "resistivity_times_mean_free_path_along_best_axis_1e-16_ohm_m2": 18.3, "resistivity_times_mean_free_path_along_worst_axis_1e-16_ohm_m2": 19.6}, "structure": {"cell": {"a": 8.905, "c": 4.532}, "sites": [["Zr", "8i", 0.3276, 0, 0], ["Ag", "2a", 0, 0, 0], ["Ag", "8h", 0.333, 0.333, 0]], "relaxed_in": "r²SCAN", "starting_structure": "a calculated one from the Alexandria database"}, "ground_state": {"method": "r²SCAN", "program": "dft", "energy_above_hull_meV_per_atom": 120, "magnetic_order": "none"}, "notes_on_the_results": {"notes": ["The plasma frequency is 3.22 eV in the ab plane and 2.96 along c, with a root mean square of 3.13. On their own k-mesh, these sums have 0.64 states per eV and atom at the Fermi level.", "The resistivity times λ is 18.3 × 10⁻¹⁶ Ω m² in the ab plane and 19.6 along c, with a harmonic mean of 18.7."]}, "run_times": {"this_property": ["r²SCAN single point with band energies (9 atoms, 320 k-points, bands at 60 k-points): 20 s on 4 vCPUs (Intel Xeon).", "r²SCAN single point with band energies, 4 runs (9 atoms, 320 k-points): from 5 s (bands at 120 k-points) to 41 s (bands at 320 k-points) on 16 vCPUs, summing to 83 s.", "BoltzTraP2, band interpolation and Boltzmann transport, 3 runs (9 atoms, 6 bands): from 3 s (120 irreducible k-points) to 4 s (351 irreducible k-points) on 4 vCPUs (AMD EPYC), summing to 11 s.", "Together these used 24 vCPU-minutes."]}}